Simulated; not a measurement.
{"formula": "PbGe2I6", "space_group": "R-3m", "property": "relaxed structure and formation energy", "method": {"name": "r²SCAN+rVV10", "program": "dft", "known_error": "On layered crystals in our tests, it missed measured formation enthalpies by 0.08 eV per atom and volumes by 1.9% on average. Its competing phases and elements may have used any of our builds. Put on one zero, their energies agreed within 0.13 meV per atom in nine of ten, but about one magnetic run in fifty ended in another state."}, "notes": ["A learned potential took the relaxation's first steps, and DFT finished it. No distortion of lower symmetry was looked for, except any that an order of spins or orbitals brings, so the crystal may be unstable against one.", "The values with spin–orbit coupling rest on a further run, with no atom moved. All the others leave it out. In our tests on four compounds of Pb, formation energies lay 0.12 eV per atom below measured enthalpies on average without the coupling, and 0.03 below with it.", "The hull is built from a list of measured and predicted phases of these elements, in the same method. Most of those were relaxed by a learned potential and then loosely by DFT, which in a few left the potential's cell as it was.", "Without spin–orbit coupling, which lowers free atoms of Tl, Pb, Bi and Po, the cohesive energy is too high.", "A label such as I1 counts that element's sites, in the structure's order.", "Through its 6 I, Pb shares edges with 6 Pb. Through its 6 I, Ge shares edges with 6 Ge.", "The formation energy is relative to fcc Pb, diamond Ge and solid I₂.", "Our list of phases has no other structure of this formula, so none was compared.", "Without spin–orbit coupling, the gap in r²SCAN+rVV10 of a halide of Tl or Pb is typically about 10% too narrow.", "With spin–orbit coupling a gap in r²SCAN+rVV10 is usually too narrow, so it needn't be nearer the real one than the gap without."], "structure": {"cell": {"a": 4.314, "c": 62.981}, "sites": [["Pb", "3a", 0, 0, 0], ["Ge", "6c", 0, 0, 0.4461], ["I", "6c", 0, 0, 0.0857], ["I", "6c", 0, 0, 0.1934], ["I", "6c", 0, 0, 0.3013]], "relaxed_in": "r²SCAN+rVV10", "before_relaxation": {"source": "a calculated one, made by putting other elements into a structure from the Materials Project or the Crystallography Open Database and relaxing it with the learned potential PET-OMat", "space_group": "R-3m", "cell": {"a": 4.418, "c": 66.666}, "sites": [["Pb", "3a", 0, 0, 0], ["Ge", "6c", 0, 0, 0.4451], ["I", "6c", 0, 0, 0.0864], ["I", "6c", 0, 0, 0.1962], ["I", "6c", 0, 0, 0.3034]]}}, "values": {"formation_energy_eV_per_atom": -0.438, "energy_above_hull_meV_per_atom": 12, "cohesive_energy_eV_per_atom": 2.65, "band_gap_eV": 2.14, "gap_is_direct": true, "least_direct_gap_eV": 2.14, "density_g_per_cm3": 5.47, "volume_Å3_per_atom": 37.59, "magnetic_order": "none", "formation_energy_with_spin_orbit_eV_per_atom": -0.402, "band_gap_with_spin_orbit_eV": 1.92, "least_direct_gap_with_spin_orbit_eV": 1.92, "dimensions_of_bonding": 2, "is_polar": false, "nearest_neighbours_Å": {"Ge–I": 3.02, "Pb–I": 3.21}, "neighbours": {"Pb": "6 I at 3.21 Å [PbI₆ octahedron, angles 85 to 95°]", "Ge": "6 I at 3.02 Å [GeI₆ octahedron]", "I1": "3 Ge at 3.02 Å", "I2": "3 Ge at 3.02 Å", "I3": "3 Pb at 3.21 Å"}, "lowest_mixture_of_other_formulas": [{"formula": "GeI2", "space_group": "P-3m1", "share_of_atoms": 0.667, "formation_energy_eV_per_atom": -0.309}, {"formula": "PbI2", "space_group": "P-3m1", "share_of_atoms": 0.333, "formation_energy_eV_per_atom": -0.732}], "energy_above_that_mixture_meV_per_atom": 12}, "notes_on_the_results": {"notes": ["The strongest bonds, judged by their lengths, form layers, and the shortest contact between those is I–I at 4.19 Å.", "No moments survive from a start with parallel spins.", "The band gap is direct, at the zone-boundary point k = (0, 0, 1.5). Here k is in the reciprocal axes of the conventional cell."]}, "run_times": {"relaxation_and_ground_state": ["The learned potential PET-MAD, first guess at the structure, which DFT may not use (9 atoms): 10 s on 4 vCPUs (Intel Xeon).", "r²SCAN+rVV10 single point (9 atoms, 49 k-points, spin-polarised): 15 s on 4 vCPUs (Intel Xeon Platinum 8488C).", "r²SCAN+rVV10 relaxation (9 atoms, 49 k-points, 6 steps): 14 s on 4 vCPUs (Intel Xeon Gold 6455B).", "r²SCAN+rVV10 relaxation (9 atoms, 169 k-points, 2 steps): 7 s on 16 vCPUs (Intel Xeon).", "r²SCAN+rVV10 single point with band energies (9 atoms, 49 k-points, bands at 36 k-points): 7 s on 16 vCPUs (AMD EPYC).", "r²SCAN+rVV10 single point with band energies, 2 runs (9 atoms, 49 k-points): 10 s (bands at 19 k-points) and 11 s (bands at 23 k-points) on 4 vCPUs (Intel Xeon 6975P-C).", "r²SCAN+rVV10 single point (9 atoms, 25 k-points): 7 s on 4 vCPUs (Intel Xeon 6975P-C).", "r²SCAN+rVV10+SOC single point with band energies (9 atoms, 25 k-points, bands at 10 k-points): 14 s on 4 vCPUs (Intel Xeon 6975P-C).", "r²SCAN+rVV10+SOC single point with band energies (9 atoms, 25 k-points, with a search for the band edges over many further k-points): 3 s on one H100 GPU.", "Together these used 9.1 vCPU-minutes and 3 s of an H100."]}}